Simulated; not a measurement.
{"formula": "ZrMnSn", "space_group": "P6_3/mmc", "property": "optical response and colour of a metal", "method": {"name": "r²SCAN", "program": "dft", "known_error": "In our tests on 21 metals, its reflectance near 633 nm missed the measured one by 4 percentage points in the median, but by 19 to 28 in copper, TiN and AuAl₂, and in an earlier test by 38 in VN."}, "notes": ["The spectrum is that of independent particles, without local fields or spin–orbit coupling. The free electrons' damping isn't calculated, but taken as 0.1 eV. The transitions between bands are smeared by 0.1 eV, and their lifetimes, which would smooth peaks and dips, are left out.", "A reflectance is a flat surface's at normal incidence, and the colour is that of its mirror reflection in daylight. They and ε are means over polarisations. The film is free-standing and has that mean ε, and the sunlight is AM1.5G. The sphere is far smaller than the wavelength, and a value for a range is a mean over photon energy. The dip is the lowest clear local minimum from 390 to 750 nm, and its place is only rough.", "These are the figures of the magnetic order that is given, and can change much with that order. The plasma energy and colour can be far off if the moments are false.", "The lowest plasmon is taken as the first energy at which ε₁ rises through zero with an ε₂ under 2, or under 5 if that zero is sharp. The strongest peak of energy loss can lie far higher. Over 8 eV ε₁ often grazes zero, so the plasmon can be many eV wide, and another zero could have counted. Its energy hasn't been tested against measurement.", "The remaining notes are on the crystal's structure and ground state.", "r²SCAN can give a metal moments that are too large, or that the real one lacks, and can choose the wrong order.", "r²SCAN's large moments on Mn made several metals' volumes over 5% too large in our tests."], "caution": "The crystal's structure or ground state is in some doubt; see the notes after the results.", "structure": {"cell": {"a": 4.698, "c": 6.145}, "sites": [["Zr", "2a", 0, 0, 0], ["Mn", "2c", "1/3", "2/3", 0.25], ["Sn", "2d", "1/3", "2/3", 0.75]], "relaxed_in": "r²SCAN", "starting_structure": "a calculated one from the Alexandria database"}, "values": {"unscreened_plasma_energy_of_free_electrons_eV": 3.64, "least_unscreened_plasma_energy_over_polarisations_eV": 2.87, "polarisation_of_plasmon_and_onset": "along c", "lowest_plasmon_eV": 16.13, "interband_onset_eV": null, "reflectance_percent": {"450 nm": 47, "550 nm": 46, "633 nm": 49, "650 nm": 49}, "permittivity_at_633_nm": {"ε1": 4.3, "ε2": 18}, "dip_in_reflectance": {"wavelength_nm": 400, "reflectance_percent": 43}, "interband_ε2": {"0.5 eV": 32, "0.75 eV": 32, "1 eV": 28, "1.25 eV": 21, "1.5 eV": 19, "2 eV": 17, "3 eV": 13, "5 eV": 10}, "colour_CIELAB": {"L*": 74, "a*": 1, "b*": 0, "C*": 1}, "sunlight_absorbed_by_an_opaque_piece_percent": 48, "daylight_through_a_10_nm_film_percent": 27, "width_of_hyperbolic_range_eV": 0.0, "absorption_of_a_small_sphere_in_water_um2_per_um3": {"400 to 700 nm": 14, "700 to 1350 nm": 5.6}, "mean_interband_ε2_from_800_to_2500_nm": 27}, "ground_state": {"method": "r²SCAN", "program": "dft", "energy_above_hull_meV_per_atom": 43, "magnetic_order": "ferromagnetic"}, "notes_on_the_results": {"notes": ["The free electrons' plasma energy is 3.64 eV (2.9 across c and 4.8 along c). The plasmon is given for light polarised along c, where the crystal conducts best. That polarisation's ε₁ first rises through zero at 1.83 eV, but with an ε₂ of 16 that is too damped to count as a plasmon. The lowest zero that is sharp, or has little loss, is the plasmon at 16.13 eV.", "Up to 8 eV, the mean ε₂ of the transitions between bands has a local peak of 38 at 0.6 eV. For light polarised along c, the ε₂ of the transitions between bands is already over 1 at 0.3 eV, the lowest energy that is looked at, so no onset is given. A clear window, in which it stays under 1 just above the plasmon, is looked for only where the plasmon lies under 5 eV.", "The absorption of a small sphere of it in water has no strong, clear peak between 0.5 and 5 eV, but rises to 50 μm² per μm³ by 5 eV. The sphere's plasmon needs ε₁ near −3.5 and a small ε₂.", "From 0.45 eV to 1.83 eV, ε₁ is negative for one polarisation and positive for another, and that is the widest of several such stretches. But to count as hyperbolic it has to be larger in size than ε₂ in both, and no such range is 0.05 eV wide. Within that stretch it comes nearest at 0.84 eV, where ε is 10 + 30i across c and −22 + 37i along c.", "The remaining notes are on the crystal's structure and ground state.", "The crystal lies 43 meV per atom above another structure of this formula, one from our own calculations in space group P-62m."]}, "run_times": {"this_property": ["r²SCAN single point with independent-particle optics (6 atoms, 968 k-points, 100 bands, k·p interpolation between the k-points, spin-polarised): 2.8 min on 4 vCPUs (Intel Xeon)."]}}